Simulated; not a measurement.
{"step": "CH3I* → CH3* + I*", "face": "Ir(111)", "about": "Part of a network of reactions for the thermal atomic layer deposition of Ir on itself. The slab was cut from the crystal at rev-vdW-DF2's lattice (a = 3.859 Å), and is 11.1 Å thick, with its lowest 67% of atoms held. In rev-vdW-DF2's tests of this slab with Cl, CO and an adatom, a finer k-mesh than the energies' moved an energy of adsorption by up to 0.02 eV (1.0%), a wider cell (where the site was the same) by 0.05 eV (2.3%), and more held layers by 0.06 eV (2.9%), where the percentages are of those energies' mean size.", "method": "Plane-wave PAW DFT in our DFT code. rev-vdW-DF2 made the structures and vibrations, from starts that learned potentials proposed, and r²SCAN+rVV10, optB88-vdW and RPBE are single points on those structures. optB88-vdW is close kin to rev-vdW-DF2, so their agreement shows little, and RPBE has no dispersion, so it binds large fragments too weakly. A star marks what is adsorbed. Each fragment is alone in its cell on a clean face, where a film that grows is crowded and rough. Energies are electronic, with no zero-point energy unless they say so. The slab is Ir96, with its lowest 64 atoms held, in a cell of 1.03 nm² by 27.5 Å, with a dipole correction. Its k-mesh is 2×2 shifted for structures and 3×3 shifted for energies, which are extrapolated from a Gaussian smearing of 0.2 eV. Each energy had a search for lower electronic states. rev-vdW-DF2's also tested for a magnet, and the other methods have spin only where it found one. Wavenumbers are with the slab held still, so by the reduced mass the stretch of a bond to one of its atoms is too low, by up to about half where that atom is much the lighter. Reactants and products are each at their lowest found, and apart, from runs that aren't among those timed here. Free molecules and solids were relaxed in rev-vdW-DF2 too, in cells and meshes of their own, and each method has one cutoff for them and the slab. Atoms count as bonded within 1.22 times the sum of their covalent radii plus 0.1 Å, and hollows of different stacking aren't told apart.", "search": "The learned potential PET-MAD began 18 scans and 40 guesses with the bonds half made, and refined the lowest, which it also tried at 24 other places. Another learned potential climbed from 32 copies of the lowest tops. DFT tried 4 of the lowest paths, and a lower one may exist. Moves between sites and conformers are taken to be faster than the step. One calculator jumped between all these structures, which is the likely cause of any warning on its trajectory's energy.", "known_errors": ["Against 15 barriers of small molecules on Ru, Rh, Ir and NiAl, derived from measurements (three are those of functionals that match molecular beams, one of them RPBE), the mean absolute error was 0.41 eV (46% of the mean size) in rev-vdW-DF2, 0.50 (55%) in r²SCAN+rVV10, 0.35 (39%) in optB88-vdW and 0.16 (18%) in RPBE. On average rev-vdW-DF2 put the 7 from the gas 0.56 eV (77%) too low, the 5 splittings on the surface 0.29 eV (31%) too low and the 3 recombinations 0.28 eV (22%) too high. In rev-vdW-DF2, 29 differences between them of over 0.2 eV (0.87 on average) were 58% off, and 86% had the right sign. So rev-vdW-DF2 missed our pass mark (0.2 eV and 25%, with differences under 50% off and 85% right in sign). RPBE met it. Trends between faces are barely tested. No measured case had a halogen, a precursor or a large ligand, or was on Mo or a silicide.", "A random 162 steps were searched again on PET-MAD alone, about three times as hard and from another seed. In rev-vdW-DF2 its top was over 0.1 eV lower (about 14% of a typical barrier) in 24, and that much higher in 11. Only 10 of the lower ones were converged saddles that lead to the products, and those were at most 0.5 eV lower.", "As a test of the program alone, VASP made r²SCAN+rVV10 single points on the same structures for 1099 steps of smaller fragments without spin. Its barriers differed from our DFT code's by a mean 0.004 eV (0.6% of their mean size), and by at most 0.03."], "outcome": "The top is a saddle that was converged on DFT's forces, with a negative curvature along its mode. DFT relaxations from its two sides gave the structures before and after it. Those could stop at 0.05 eV/Å, so either may be a shelf and no true minimum.", "top_above_the_reactants_eV": {"rev-vdW-DF2": 0.51, "r²SCAN+rVV10": 0.5, "optB88-vdW": 0.59, "RPBE": 0.73, "range": "0.23 eV, 39% of their mean size (0.09 eV without RPBE)"}, "top_above_the_free_molecule_eV": {"rev-vdW-DF2": -0.55, "r²SCAN+rVV10": -0.76, "optB88-vdW": -0.47, "RPBE": 0.46, "range": "1.22 eV, 218% of their mean size (0.29 eV without RPBE)", "signs": "differ, but only by RPBE's"}, "reaction_energy_eV": {"rev-vdW-DF2": -1.36, "r²SCAN+rVV10": -1.54, "optB88-vdW": -1.29, "RPBE": -1.12, "range": "0.42 eV, 32% of their mean size (0.25 eV without RPBE)", "signs": "agree"}, "rates": {"about": "By transition-state theory, at kT/h over the highest in free energy of the top and the two sides, with no tunnelling, diffusion or count of equivalent paths. Where two fragments meet, a constant is per site, and is to be multiplied by both coverages. The adsorbate's atoms vibrate harmonically on a rigid slab, with imaginary modes and those under 50 cm⁻¹ raised to that, which understates the entropy of what is loosely bound.", "°C": [200, 300, 400], "forward": {"rev-vdW-DF2_zero_point_change_to_the_top_eV": -0.09, "rev-vdW-DF2_prefactor_over_the_top_at_300_°C_per_s": "3.1e+12", "log10_rate_constant_per_s": {"rev-vdW-DF2": [7.9, 8.7, 9.3], "r²SCAN+rVV10": [8.0, 8.9, 9.5], "optB88-vdW": [7.1, 8.1, 8.8], "RPBE": [5.6, 6.9, 7.7], "range": [2.4, 2.0, 1.8], "range_without_RPBE": [0.9, 0.8, 0.7]}}, "backward": {"rev-vdW-DF2_zero_point_change_to_the_top_eV": -0.06, "rev-vdW-DF2_prefactor_over_the_top_at_300_°C_per_s": "5.0e+12", "log10_rate_constant_per_s": {"rev-vdW-DF2": [-6.7, -3.2, -0.8], "r²SCAN+rVV10": [-8.5, -4.7, -2.1], "optB88-vdW": [-6.7, -3.3, -0.9], "RPBE": [-6.3, -3.0, -0.6], "range": [2.2, 1.7, 1.5], "range_without_RPBE": [1.8, 1.5, 1.3]}}, "from_the_gas": {"about": "Of an ideal gas that is trapped at every collision, and then either leaves or takes this step, on 15 sites a nm².", "collisions_per_site_and_s_at_10_Pa": [6800.0, 6200.0, 5700.0], "log10_chance_per_collision": {"rev-vdW-DF2": [0.0, 0.0, 0.0], "r²SCAN+rVV10": [0.0, 0.0, 0.0], "optB88-vdW": [0.0, 0.0, 0.0], "RPBE": [-7.6, -6.6, -5.9], "range": [7.6, 6.6, 5.9], "range_without_RPBE": [0.0, 0.0, 0.0]}}}, "in_rev-vdW-DF2": {"apart": {"CH3I*": "I to 1 Ir", "CH3*": "C to 1 Ir", "I*": "I to 3 Ir"}, "along_the_path": {"before": {"eV_against_the_top_on_the_structures_mesh": -0.5, "parting_C1–I5_Å": 2.23, "bonded": "I to 3 Ir"}, "top": {"eV_against_the_top_on_the_structures_mesh": 0.0, "parting_C1–I5_Å": 2.63, "bonded": "I to 3 Ir"}, "after": {"eV_against_the_top_on_the_structures_mesh": -1.83, "parting_C1–I5_Å": 3.51, "bonded": "C to 1 Ir; I to 3 Ir"}}, "at_the_top": {"bonds_to_the_slab_Å": {"I5–Ir(s)": [2.63, 2.63, 2.91]}, "own_bonds_Å": {"C1–H2": 1.09, "C1–H3": 1.1, "C1–H4": 1.09, "C1–I5": 2.63}, "bader_charge_e": 0.18, "bader_charges_e": {"C1": -0.19, "H2": 0.05, "H3": 0.05, "H4": 0.05, "I5": 0.23}, "work_function_eV": {"clean": 5.75, "with_it": 4.86}, "d_band_centre_of_the_bonded_atoms_when_clean_eV": -2.13, "largest_move_of_a_slab_atom_Å": 0.07, "wavenumbers_cm-1": "384i 56 75 93 131 139 152 446 629 954 1338 1343 2886 3050 3143", "structure_Å": "C1 0.00 0.00 2.90; H2 -0.57 -0.74 3.46; H3 0.78 -0.46 2.27; H4 0.37 0.87 3.45; I5 -2.20 1.27 2.19; Ir(s) -2.53 -0.19 0.02; Ir(s) -3.91 2.26 0.05; Ir(s) -1.10 2.28 0.02"}}, "notes": ["No barrier was sought between the gas and its adsorbed state."], "run_times": ["a search for a fragment's poses with the learned potential PET-MAD (101 atoms): 180 s on 16 vCPUs (AMD EPYC).", "a search for a step's saddles with the learned potential PET-MAD (101 atoms): 1,211 s on 16 vCPUs (AMD EPYC).", "rev-vdW-DF2 search for a saddle and its ends in our DFT code, with the learned potential PET-MAD choosing the steps, 2 runs (101 atoms): 1,200 to 1,903 s each on 16 vCPUs (AMD EPYC).", "rev-vdW-DF2 relaxation of a slab in our DFT code (96 atoms): 58 s on 16 vCPUs (AMD EPYC).", "rev-vdW-DF2 single point on a slab in our DFT code, with a search for lower electronic states, 3 runs (96 to 101 atoms): 30 to 766 s each on 16 vCPUs (AMD EPYC).", "r²SCAN+rVV10 single point on a slab in our DFT code, with a search for lower electronic states, 2 runs (96 to 101 atoms): 206 to 409 s each on 16 vCPUs (AMD EPYC).", "optB88-vdW single point on a slab in our DFT code, with a search for lower electronic states, 2 runs (96 to 101 atoms): 52 to 114 s each on 16 vCPUs (AMD EPYC).", "RPBE single point on a slab in our DFT code, with a search for lower electronic states, 2 runs (96 to 101 atoms): 39 to 90 s each on 16 vCPUs (AMD EPYC).", "searches for saddles and their ends with a learned potential, and not DFT (101 atoms): 28 s on one shared H100.", "rev-vdW-DF2 force constants of an adsorbate by finite differences in our DFT code (101 atoms): 1,129 s on 16 vCPUs (AMD EPYC)."]}